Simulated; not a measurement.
{"formula": "Sr8PtSi2O14", "space_group": "C2", "property": "lattice thermal conductivity", "of": {"temperature_K": 300}, "method": {"name": "the phonons' Boltzmann equation by relaxation times, with three-phonon and isotope scattering, and wave-like tunnelling between branches, on forces from r²SCAN", "program": "The DFT code and phono3py 4.13, with our own scripts for the force constants", "known_error": "In our tests near 300 K, some in PBEsol, crystals that were too anharmonic for this method or had imaginary modes came out at 0.3 to 4 times the measured value."}, "notes": ["The crystal is taken as perfectly ordered, and any mixing of its elements on one kind of site, as in a solid solution, would usually lower the conductivity, and greatly if their masses differ widely.", "An element's sites are numbered in the order in which the structure lists them.", "Wavevectors q are in the reciprocal axes of the conventional cell.", "The values leave out spin–orbit coupling.", "The remaining notes are on the crystal's structure and ground state.", "In our tests on compounds of Rh, Ir, Pd, Pt or Au with oxygen or a halogen, the gap in r²SCAN was typically 30 to 50% narrower than HSE06's, which may itself be too wide."], "caution": "Some of these results are doubtful; see the notes after them.", "values": {"conductivity_W_per_m_K": null}, "structure": {"cell": {"a": 18.93, "b": 5.729, "c": 7.183, "beta": 110.54}, "sites": [["Sr", "4c", 0.0225, 0, 0.8007], ["Sr", "4c", 0.0924, 0.4808, 0.4596], ["Sr", "4c", 0.167, 0.5014, 0.9956], ["Sr", "4c", 0.1852, 0.9958, 0.292], ["Pt", "2a", 0, 0.5003, 0], ["Si", "4c", 0.1712, 0.9787, 0.7063], ["O", "4c", 0.0383, 0.5033, 0.7598], ["O", "4c", 0.0802, 0.261, 0.1414], ["O", "4c", 0.0799, 0.7381, 0.1406], ["O", "4c", 0.0874, 0.0205, 0.541], ["O", "4c", 0.1737, 0.0283, 0.9315], ["O", "4c", 0.1974, 0.7086, 0.6965], ["O", "4c", 0.2302, 0.1551, 0.6565]], "relaxed_in": "r²SCAN", "starting_structure": "a calculated one from the Materials Project"}, "ground_state": {"method": "r²SCAN", "program": "dft", "energy_above_hull_meV_per_atom": 3, "magnetic_order": "none"}, "notes_on_the_results": {"notes": ["The conductivity isn't settled, since the fitted force constants give imaginary phonons, among them one of 12i cm⁻¹ at the zone-boundary point q = (1, 0, 0) (in the Brillouin zone of C2), with 43% of its kinetic energy on O (24% on O7), 39% on Sr (16% on Sr1 and 13% on Sr2) and 12% on Pt, so the crystal may be unstable at 0 K in this method, though the error from the fit or the k-points can be as large in a soft mode.", "With the imaginary modes simply left out, phono3py gives 0.94 W/(m K) at 300 K, as a mean over directions, with principal values from 0.84 to 1.0. That is by relaxation times and tunnelling, and without four-phonon scattering. It may be far off, and counts as no value. In our test in DFT, five real crystals with modes of up to 110i cm⁻¹ came out at 0.3 to 1.9 times their measured conductivities.", "Its harmonic spectrum, by frozen waves, leaves it unsettled whether any mode is imaginary. The lowest came out at 10i cm⁻¹ at the zone-boundary point q = (1, 0, 0)."]}, "run_times": {"this_property": ["Drawing of randomly displaced supercells: 6 s on 4 vCPUs (AMD EPYC).", "r²SCAN single point, 142 runs: from 11 s (75 atoms, 4 k-points) to 46 s (125 atoms, 6 k-points) on 16 vCPUs (AMD EPYC), summing to 52 min.", "r²SCAN single point, 4 runs (75 atoms): from 21 s (2 k-points) to 29 s (3 k-points) on 4 vCPUs (AMD EPYC), summing to 1.7 min.", "r²SCAN DFPT permittivity and Born charges with their ground state (25 atoms, 48 k-points, further k-points of its own for the field's response): 26 s on 16 vCPUs (AMD EPYC).", "phono3py, harmonic phonons, after a fit of force constants to given forces (25 atoms, 210 q-points): 11 min on 16 vCPUs (AMD EPYC).", "phono3py, phonon Boltzmann transport by relaxation times with three-phonon scattering, after a fit of force constants to given forces (25 atoms, 210 q-points): 12 min on 16 vCPUs (AMD EPYC).", "Together these used 20 vCPU-hours."]}}